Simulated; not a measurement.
{"formula": "Zr2Co3Sn2", "space_group": "R3m", "property": "electric field gradients and quadrupole couplings", "method": {"name": "r²SCAN", "program": "dft", "known_error": "In our tests on 74 crystals, none a known magnet or with a U, 83 quadrupole couplings lay typically 10% from the measured ones, but small ones can be far off, and in four salts with nearly degenerate d orbitals Fe's Mössbauer splittings were mostly 1.6 to 3 times too large."}, "notes": ["The gradients are for atoms at rest. Vzz is the tensor's principal value of largest size. A coupling is the size of eQVzz/h, for the isotope's tabulated quadrupole moment Q (Stone, IAEA, INDC(NDS)-0833, 2021). A site's number counts its element's sites in the structure's order.", "Spin–orbit coupling is left out, which can move the gradients at and beside Sn. In our tests it moved some heavy elements' by next to nothing, and Bi's in Bi₂Se₃ by over half.", "The gradients are those of the magnetic state, whose order, uneven filling of the orbitals or slight distortion can give a site a gradient or an asymmetry that the structure's symmetry forbids. Where it makes a site's atoms differ, the largest is given. An NQR line leaves out the hyperfine field of that order, which would split it.", "The remaining notes are on the crystal's structure and ground state.", "r²SCAN puts the magnetic metals Cr, Fe and Co too low in energy beside many of their compounds, so one that has been made can seem unstable, most of all where that element is among its competing phases.", "r²SCAN can give a metal moments that are too large, or that the real one lacks, and can choose the wrong order."], "caution": "The crystal's structure or ground state is in some doubt; see the notes after the results.", "values": {"sites": {"Zr1": {"Vzz_1e21_V_per_m2": -7.06, "asymmetry": 0.11, "isotope": "91Zr", "quadrupole_coupling_size_MHz": 30.1, "highest_NQR_line_MHz": 8.99}, "Zr2": {"Vzz_1e21_V_per_m2": 6.19, "asymmetry": 0.03, "isotope": "91Zr", "quadrupole_coupling_size_MHz": 26.4, "highest_NQR_line_MHz": 7.9}, "Co1": {"Vzz_1e21_V_per_m2": 1.48, "asymmetry": 0.49, "Vzz_axis": "along its bonds to Sn and Zr", "isotope": "59Co", "quadrupole_coupling_size_MHz": 15.1, "highest_NQR_line_MHz": 3.15}, "Co2": {"Vzz_1e21_V_per_m2": -0.8, "asymmetry": 0.19, "Vzz_axis": "along c (along its bonds to Sn and Zr)", "isotope": "59Co", "quadrupole_coupling_size_MHz": 8.13, "highest_NQR_line_MHz": 1.74}, "Co3": {"Vzz_1e21_V_per_m2": -0.6, "asymmetry": 0.36, "Vzz_axis": "along its bonds to Sn and Zr", "isotope": "59Co", "quadrupole_coupling_size_MHz": 6.13, "highest_NQR_line_MHz": 1.3}, "Sn1": {"Vzz_1e21_V_per_m2": 1.95, "asymmetry": 0.1}, "Sn2": {"Vzz_1e21_V_per_m2": -1.25, "asymmetry": 0.14}}}, "structure": {"cell": {"a": 4.381, "c": 21.365}, "sites": [["Zr", "3a", 0, 0, 0], ["Zr", "3a", 0, 0, 0.4923], ["Co", "3a", 0, 0, 0.1237], ["Co", "3a", 0, 0, 0.619], ["Co", "3a", 0, 0, 0.8722], ["Sn", "3a", 0, 0, 0.2494], ["Sn", "3a", 0, 0, 0.7445]], "relaxed_in": "r²SCAN", "starting_structure": "a calculated one from the Open Quantum Materials Database"}, "ground_state": {"method": "r²SCAN", "program": "dft", "energy_above_hull_meV_per_atom": 16, "magnetic_order": "antiferromagnetic"}, "notes_on_the_results": {"notes": ["By Löwdin's projections, Co1's d orbitals hold 7.96 electrons, and dxy + dx²−y² − (dxz + dyz)/2 − dz² is +0.05, with z along the axis of Vzz; Co2's d orbitals hold 7.97 electrons, and dxy + dx²−y² − (dxz + dyz)/2 − dz² is −0.03, with z along the axis of Vzz; Co3's d orbitals hold 7.87 electrons, and dxy + dx²−y² − (dxz + dyz)/2 − dz² is −0.03, with z along the axis of Vzz. These counts move charge from anions to cations, so they compare only between sites with like neighbours, and to about 0.03 electron. A positive imbalance makes Vzz more positive, but uneven p orbitals, which aren't counted, often outweigh it.", "At Zr1, Zr2, Sn1 and Sn2, a coarser mesh of k-points may change the gradient by up to a quarter, or by 0.04 × 10²¹ V/m² where it is small.", "The remaining notes are on the crystal's structure and ground state.", "In its magnetic order, a distortion strains the crystal by up to 0.6% and shifts atoms by up to 0.03 Å, which is averaged out in the structure that is given."]}, "run_times": {"this_property": ["r²SCAN single point with electric field gradients, 2 runs (14 atoms, spin-polarised): 88 s (384 k-points) and 3.8 min (864 k-points) on 16 vCPUs (AMD EPYC).", "r²SCAN single point (14 atoms, 432 k-points, spin-polarised): 2.1 min on 16 vCPUs (AMD EPYC).", "Together these used 2.0 vCPU-hours."]}}